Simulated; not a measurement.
{"formula": "Ho2FeGa8", "space_group": "P4/mmm", "property": "magnetic moments under pressure", "method": {"name": "r²SCAN, from cells of slightly less and more volume with the shape and atoms relaxed, at 0 K", "program": "our DFT code", "known_error": "In our tests of r²SCAN on three strongly magnetic metals, the net moment's fall with pressure was within 12% of the measured one in two of them, but three times too small in YFe₂, and in 29 crystals whose d ln m/d ln V was 1 or more, another meta-GGA found no magnetic order in half, and typically differed by a factor of two in the rest; none of those tests used our PAW files with 4f in the core."}, "notes": ["The remaining notes are on the crystal's structure and ground state.", "Ho is calculated as trivalent, with its 4f electrons held in the core, so their moment and levels are left out. Its PAW file is pslibrary's, regenerated with an added f projector that was set by agreement with VASP.", "r²SCAN puts the magnetic metals Cr, Fe and Co too low in energy beside many of their compounds, so one that has been made can seem unstable, most of all where that element is among its competing phases.", "r²SCAN can give a metal moments that are too large, or that the real one lacks, and can choose the wrong order."], "structure": {"cell": {"a": 4.199, "c": 11.056}, "sites": [["Ho", "2g", 0, 0, 0.3079], ["Fe", "1a", 0, 0, 0], ["Ga", "2e", 0, 0.5, 0.5], ["Ga", "2h", 0.5, 0.5, 0.3063], ["Ga", "4i", 0, 0.5, 0.1179]], "relaxed_in": "r²SCAN", "starting_structure": "a calculated one from the Materials Project"}, "values": {"log_moment_slope_with_log_volume": 1.7, "hydrostatic_bulk_modulus_GPa": 81.1}, "ground_state": {"method": "r²SCAN", "program": "our DFT code", "energy_above_hull_meV_per_atom": 13, "magnetic_order_without_4f_moments": "antiferromagnetic"}, "notes_on_the_results": {"notes": ["With 2% less and more volume (steps of 0.02 in ln V), and the shape and atoms relaxed, in the same magnetic order, the pressure changes by +1.69 and −1.55 GPa, which is a bulk modulus of 81.1 GPa. Each 1% of volume changes a by 0.35% and c by 0.29%.", "The integral of the spin density's size, which is 0.25 μB per atom, changes by −3.51% when squeezed and by +3.28% when stretched, so d ln m/d ln V is 1.70."]}, "run_times": {"this_property": ["Our DFT code, r²SCAN relaxation in a fixed cell, 5 runs (22 atoms, 243 k-points, spin-polarised): from 27 s (1 step) to 55 s (4 steps) on 16 vCPUs (AMD EPYC), summing to 3.3 min."]}}